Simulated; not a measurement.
{"formula": "Li2Ti6O13", "space_group": "C2/m", "property": "Seebeck coefficient against doping and temperature", "of": {"carriers": "electrons"}, "method": {"name": "Boltzmann equation at a constant relaxation time, on r²SCAN's bands with spin–orbit coupling", "program": "The DFT code and BoltzTraP2 26.3.1", "known_error": "In our only tests with gaps over 1 eV in r²SCAN, on three oxides and TiCoSb, whose gaps reach 2.2 eV, it fell short of all 14 measured coefficients, typically by a third. Our checks add no k-points between the lines that a note describes, so a value can occasionally be off by several times what they show, above all where many bands cross near an edge, as in a supercell."}, "notes": ["Each mass is that of one parabolic band with as many electrons and the same conductivity or Seebeck coefficient.", "The values without an axis are for grains of all orientations side by side. In so low a symmetry the axes are the conductivity's principal ones, which are found anew at each doping and temperature.", "While one sign of carrier conducts, the coefficient depends on how the relaxation time changes with energy, and not on its length. The second set of values has scattering in proportion to the density of states, which in doped crystals missed measurements by more, nearly always falling short, and sometimes had the wrong sign.", "Doping only moves the Fermi level in the static crystal's bands, which is crude at 10²¹ per cm³. Phonon drag and polarons are left out, and whether the crystal can be so doped or so heated isn't calculated.", "The remaining notes are on the crystal's structure and ground state.", "In a wide-gap oxide of Ti, V, Nb, Ta, Mo or W, the gap in r²SCAN is typically 0 to 15% below the measured edge of absorption, by our tests."], "caution": "Some of these results are doubtful; see the notes after them.", "values": {"net_doping_per_cm3": [1e+18, 1e+19, 1e+20, 1e+21], "seebeck_coefficient_microvolt_per_K": {"300 K": [-791, -593, -394, -192], "600 K": [-837, -639, -440, -242], "900 K": [-872, -674, -475, -277]}, "seebeck_coefficient_with_scattering_by_density_of_states_microvolt_per_K": {"300 K": [-821, -622, -424, -225], "600 K": [-857, -659, -460, -260], "900 K": [-882, -684, -485, -285]}, "seebeck_coefficient_by_axis_microvolt_per_K": {"best conducting": {"300 K": [-792, -593, -394, -193], "600 K": [-862, -663, -465, -268], "900 K": [-902, -703, -505, -307]}, "second": {"300 K": [-796, -597, -398, -196], "600 K": [-815, -616, -418, -215], "900 K": [-829, -631, -432, -230]}, "third": {"300 K": [-754, -555, -356, -150], "600 K": [-799, -600, -402, -203], "900 K": [-871, -673, -475, -284]}}, "conductivity_over_relaxation_time_1e18_per_ohm_m_s": {"300 K": [0.0029, 0.029, 0.28, 2.7], "600 K": [0.0023, 0.023, 0.23, 2.2], "900 K": [0.002, 0.02, 0.2, 2.0]}, "conductivity_over_relaxation_time_by_axis_1e18_per_ohm_m_s": {"best conducting": {"300 K": [0.0042, 0.042, 0.42, 4.0], "600 K": [0.0034, 0.034, 0.34, 3.3], "900 K": [0.0035, 0.035, 0.35, 3.5]}, "second": {"300 K": [0.0038, 0.038, 0.38, 3.7], "600 K": [0.0031, 0.031, 0.31, 3.0], "900 K": [0.0024, 0.024, 0.24, 2.3]}, "third": {"300 K": [0.00051, 0.0051, 0.05, 0.44], "600 K": [0.00029, 0.0029, 0.029, 0.26], "900 K": [0.00024, 0.0024, 0.023, 0.22]}}, "fermi_level_above_the_conduction_band_bottom_eV": {"300 K": [-0.19, -0.14, -0.08, -0.01], "600 K": [-0.42, -0.3, -0.18, -0.06], "900 K": [-0.66, -0.48, -0.3, -0.11]}, "conductivity_mass_in_electron_masses": {"300 K": [9.9, 9.9, 9.9, 10], "600 K": [12, 12, 12, 13], "900 K": [14, 14, 14, 14]}, "seebeck_mass_in_electron_masses": {"300 K": [10, 10, 9.9, 9.0], "600 K": [7.2, 7.2, 7.1, 6.8], "900 K": [6.2, 6.2, 6.2, 6.1]}, "highest_power_factor_over_relaxation_time_1e10_W_per_m_K2_s": {"300 K": 9.9, "600 K": 13, "900 K": 15}, "doping_at_that_power_factor_per_cm3": {"300 K": 1e+21, "600 K": 1e+21, "900 K": 1e+21}, "seebeck_coefficient_at_that_power_factor_microvolt_per_K": {"300 K": -192, "600 K": -242, "900 K": -277}, "gap_of_these_bands_eV": 3.43}, "structure": {"cell": {"a": 15.377, "b": 3.743, "c": 9.163, "beta": 99.5}, "sites": [["Li", "4i", 0.049, 0, 0.7527], ["Ti", "4i", 0.115, 0, 0.0939], ["Ti", "4i", 0.167, 0, 0.4354], ["Ti", "4i", 0.2295, 0, 0.7711], ["O", "2a", 0, 0, 0], ["O", "4i", 0.0736, 0, 0.2879], ["O", "4i", 0.1292, 0, 0.6129], ["O", "4i", 0.1584, 0, 0.9049], ["O", "4i", 0.2389, 0, 0.2432], ["O", "4i", 0.2958, 0, 0.5725], ["O", "4i", 0.3531, 0, 0.8878]], "relaxed_in": "r²SCAN", "starting_structure": "a measured one from the Crystallography Open Database"}, "ground_state": {"method": "r²SCAN", "program": "dft", "energy_above_hull_meV_per_atom": 27, "magnetic_order": "none"}, "notes_on_the_results": {"notes": ["The electrons are so heavy that they may hop rather than move in bands, which the calculation assumes.", "The bands have a gap of 3.43 eV, against a gap of 3.43 eV without spin–orbit coupling.", "Within 0.3 eV of their bottom, the conduction bands have minima at the zone-boundary point k = (0.5, 0.5, −0.5) (one valley), at Γ (one valley), at the zone-boundary point k = (1, 0, 0) (one valley, 0.10 eV higher), at the zone-boundary point k = (1, 0, −0.5) (one valley, 0.14 eV higher) and further off at other points. Here k is in the reciprocal axes of the conventional cell. Valleys with a barrier of under 15 meV between them count as one. Where two bands cross, the interpolation can make the crossing look like a valley.", "The sums count the calculated bands' states within 1.2 eV of the band edges, with BoltzTraP2's limit on the Fermi function's argument (fd._FD_XMAX) set to 60. For the second set, our script finds the mean squared velocity at each energy in bins of 0.005 meV, on up to eight randomly shifted k-meshes.", "BoltzTraP2 interpolated the bands from 1,467 k-points that symmetry leaves distinct, and misses further points near the edges by about 1 meV. The crystal's lattice planes lie up to 9.0 Å apart, so each k-point near a band edge was put on a line of 16 across the zone, at right angles to those planes. As a check, the sums were repeated with lines of half as many, and with a Fourier series that is smoother from one line to the next, each time with other random shifts. That changes the given tables of Seebeck coefficients and conductivities by 1% or less, with a coefficient's size taken as at least 86 μV/K and at most 500.", "The highest power factor is sought among the dopings of 10¹⁷ to 10²¹ per cm³ that give the coefficient the carriers' own sign, and leave the Fermi level within 0.5 eV of the gap. At 300, 600 and 900 K it is still rising at one of those limits."]}, "run_times": {"this_property": ["r²SCAN+SOC single point with band energies, 2 runs (21 atoms, 36 k-points): 20 s (bands at 48 k-points) and 63 s (bands at 114 k-points) on 16 vCPUs (Intel Xeon).", "r²SCAN+SOC single point with band energies, 6 runs (21 atoms, 36 k-points): from 57 s (bands at 224 k-points) to 3.3 min (bands at 223 k-points) on 16 vCPUs (Intel Xeon), summing to 14 min.", "BoltzTraP2, band interpolation and Boltzmann transport, 3 runs (21 atoms, 24 bands): from 21 s (743 irreducible k-points) to 37 s (1,467 irreducible k-points) on 4 vCPUs (AMD EPYC), summing to 91 s.", "BoltzTraP2, band interpolation and search for valleys (21 atoms, 24 bands, 130 irreducible k-points): 3 s on 4 vCPUs (AMD EPYC).", "Together these used 4.2 vCPU-hours."]}}